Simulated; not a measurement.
{"formula": "AuSeO3", "space_group": "P-1", "property": "band gap under pressure", "method": {"name": "r²SCAN+rVV10, from cells of slightly less and more volume with the shape and atoms relaxed, at 0 K", "program": "dft", "known_error": "In our tests of r²SCAN on nine mostly stiff crystals without moments, the gap's dE/d ln V was on average 1.0 eV from the measured one and its dE/dP 7 meV per GPa, though a soft crystal's error per GPa can be many times that."}, "notes": ["Its molecules, chains or layers are only weakly bound to one another, so the modulus, and any slope per GPa, is rough.", "The slopes leave out spin–orbit coupling, which can change them.", "The remaining notes are on the crystal's structure and ground state.", "In our tests on compounds of Rh, Ir, Pd, Pt or Au with oxygen or a halogen, the gap in r²SCAN+rVV10 was typically 30 to 50% narrower than HSE06's, which may itself be too wide.", "With spin–orbit coupling a gap in r²SCAN+rVV10 is usually too narrow, so it needn't be nearer the real one than the gap without."], "caution": "Some of these results are doubtful; see the notes after them.", "structure": {"cell": {"a": 4.481, "b": 4.754, "c": 7.35, "alpha": 80.81, "beta": 79.92, "gamma": 87.64}, "sites": [["Au", "1a", 0, 0, 0], ["Au", "1b", 0, 0, 0.5], ["Se", "2i", 0.4573, 0.6063, 0.2477], ["O", "2i", 0.1781, 0.6284, 0.1081], ["O", "2i", 0.265, 0.663, 0.4571], ["O", "2i", 0.3893, 0.0554, 0.8208]], "relaxed_in": "r²SCAN+rVV10", "starting_structure": "a calculated one from the Alexandria database"}, "values": {"gap_slope_with_pressure_meV_per_GPa": -31.9, "gap_slope_with_log_volume_eV": 0.85, "least_direct_gap_slope_with_log_volume_eV": 0.87, "hydrostatic_bulk_modulus_GPa": 26.8}, "ground_state": {"method": "r²SCAN+rVV10", "program": "dft", "energy_above_hull_meV_per_atom": 33, "band_gap_eV": 1.39, "band_gap_with_spin_orbit_eV": 1.25, "magnetic_order": "none"}, "notes_on_the_results": {"notes": ["With 2% less and more volume (steps of 0.02 in ln V), and the shape and atoms relaxed, the pressure changes by +0.58 and −0.49 GPa, which is a bulk modulus of 26.8 GPa. Each 1% of volume changes a by −0.16%, b by 0.69% and c by 0.49%, and the angles too.", "The r²SCAN+rVV10 gap changes by −16 meV when squeezed and by +19 meV when stretched, so dE/d ln V is 0.85 eV and dE/dP is −31.9 meV per GPa.", "The least direct gap changes by −16 meV when squeezed and by +19 meV when stretched, so its dE/d ln V is 0.87 eV and its dE/dP is −32.6 meV per GPa.", "A slope of under 1 eV in the volume is within the method's error, so even its sign is unsure.", "The remaining notes are on the crystal's structure and ground state.", "The crystal's relaxation moved far from the starting structure.", "Learned potentials relaxed some other structures of this formula and put them higher, and DFT didn't calculate them, so one may still be lower."]}, "run_times": {"this_property": ["r²SCAN+rVV10 relaxation in a fixed cell, 11 runs (10 atoms, 280 k-points): from 12 s (1 step) to 33 s (6 steps) on 16 vCPUs (AMD EPYC), summing to 4.1 min.", "r²SCAN+rVV10 single point with band energies, 3 runs (10 atoms, 72 k-points): from 8 s (bands at 105 k-points) to 10 s (bands at 110 k-points) on 16 vCPUs (AMD EPYC), summing to 26 s.", "Together these used 73 vCPU-minutes."]}}